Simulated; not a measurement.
{"formula": "LiFePO4", "space_group": "Pnma", "property": "relaxed structure and ground state", "method": {"name": "r²SCAN+rVV10", "program": "dft", "in_general": "The crystal is relaxed with density functional theory in a plane-wave PAW code, using r²SCAN+rVV10, with spin. That is r²SCAN, a meta-GGA functional, with the nonlocal rVV10 term for dispersion forces. DFT starts from a learned potential's guess (PET-MAD or PET-OMat) where that lies near the starting structure, and from the starting structure too where the guess goes far. A few collinear magnetic orders are tried wherever a moment survives, and the relaxation keeps the starting symmetry unless such an order lowers it. All this is at 0 K, for perfectly ordered crystals, without zero-point energy, spin–orbit coupling or a Hubbard U."}, "values": {"volume_Å3_per_atom": 10.15, "density_g_per_cm3": 3.69, "formation_energy_eV_per_atom": -2.254, "cohesive_energy_eV_per_atom": 5.32, "band_gap_eV": 1.34, "least_direct_gap_eV": 1.36, "magnetic_order": "antiferromagnetic", "net_spin_moment_μB_per_formula_unit": 0.0, "largest_atomic_spin_moment_μB": 3.38}, "structure": {"cell": {"a": 10.22, "b": 5.972, "c": 4.655}, "sites": [["Li", "4a", 0, 0, 0], ["Fe", "4c", 0.2187, 0.25, 0.4717], ["P", "4c", 0.4059, 0.25, 0.9191], ["O", "4c", 0.0447, 0.25, 0.7103], ["O", "4c", 0.4061, 0.25, 0.2463], ["O", "8d", 0.1663, 0.5449, 0.2859]], "relaxed_in": "r²SCAN+rVV10", "starting_structure": "a measured one from the Crystallography Open Database", "before_relaxation": {"space_group": "Pnma", "cell": {"a": 10.336, "b": 6.006, "c": 4.693}, "sites": [["Li", "4a", 0, 0, 0], ["Fe", "4c", 0.2178, 0.25, 0.4749], ["P", "4c", 0.4051, 0.25, 0.9184], ["O", "4c", 0.0426, 0.25, 0.7055], ["O", "4c", 0.4029, 0.25, 0.2431], ["O", "8d", 0.1657, 0.5468, 0.285]]}}, "measured": ["Measured at 293 K: a = 10.336 Å, b = 6.006 Å and c = 4.693 Å (Janssen et al., Chemistry of Materials, 2013; COD 4001845). The relaxed volume is 2.5% smaller. In the measured cell, the relaxed fractional coordinates put every atom within 0.04 Å of its measured place."], "notes_on_the_results": {"notes": ["Relaxed LiFePO₄: space group Pnma, 28 atoms in the primitive cell, 10.15 Å³ per atom, 3.69 g/cm³", "Neighbours: Li has 6 O (2 at 2.06, 2 at 2.13 and 2 at 2.18 Å) [LiO₆ octahedron, angles 72 to 108°]. Fe has 6 O at 2.03 to 2.24 Å [FeO₆ octahedron, uneven bonds, angles 66 to 120°]. P has 4 O (1 at 1.52, 1 at 1.54 and 2 at 1.56 Å). O1 has 1 P at 1.54 Å, 2 Li at 2.06 Å and 1 Fe at 2.10 Å. O2 has 1 P at 1.52 Å, 2 Li at 2.13 Å and 1 Fe at 2.18 Å. O3 has 1 P at 1.56 Å, 2 Fe at 2.03 and 2.24 Å and 1 Li at 2.18 Å. The shortest Li–Li distance is 2.99 Å, Li–Fe 3.24 Å and Fe–Fe 3.84 Å.", "Formation energy: −2.254 eV per atom, from bcc Li (space group Im-3m), ferromagnetic bcc Fe (space group Im-3m), black P (space group Cmce; measured enthalpies usually start from red P or else from white P, which lies higher) and O₂ molecules.", "Magnetism: antiferromagnetic, with no net moment. Spins are opposed in all of the Fe–Fe pairs at 3.84 Å and in none at 4.66 Å. The spins form alternating (010) layers, 3.0 Å apart. The moments within atomic spheres, whose radii are about 0.4 of each atom's shortest bond and so grow with it, are Fe ±3.38 μB.", "This is the lowest state found from 14 collinear starts. On the structure relaxed from parallel spins, rougher runs with fewer k-points give the states these energies in meV per Fe, by the share of Fe–Fe pairs that are opposed: this order (all at 3.84 Å, all at 5.39 Å and none at 5.51 Å), −21; all at 3.84 Å, none at 5.39 Å and all at 5.51 Å, −16.6; half at 3.84 Å, half at 5.39 Å and none at 5.51 Å, −14.5; half at 3.84 Å, half at 5.39 Å and half at 5.51 Å, −14.3; parallel, 0. With each relaxed and with the full k-points, this state lies 22 meV per Fe below parallel spins. The list leaves out further states, from −14.2 up.", "Band gap (r²SCAN+rVV10): 1.34 eV, indirect, from the zone-boundary point k = (0, 0.5, 0.5) to Γ. The least direct gap is 1.36 eV, at the zone-boundary point k = (0, 0.5, 0.5). Here k is in the reciprocal axes of the conventional cell."]}, "run_times": {"this_calculation": ["The learned potential PET-OMat, first guess at the structure, which DFT may not use (28 atoms): 9 s on 4 vCPUs (Intel Xeon).", "r²SCAN+rVV10 single point, 13 runs (spin-polarised): from 10 s (28 atoms, 24 k-points, light settings) to 57 s (56 atoms, 12 k-points, light settings) on 16 vCPUs, summing to 4.9 min.", "r²SCAN+rVV10 single point, 8 runs (28 atoms, light settings): from 5 s (24 k-points) to 36 s (30 k-points, spin-polarised) on 4 vCPUs, summing to 2.7 min.", "r²SCAN+rVV10 relaxation, 2 runs (28 atoms, spin-polarised): 87 s (36 k-points, 9 steps) and 2.3 min (140 k-points, 6 steps) on 16 vCPUs (AMD EPYC).", "r²SCAN+rVV10 single point with band energies, 2 runs (28 atoms, 140 k-points, spin-polarised): 87 s (bands at 23 k-points) and 3.3 min (bands at 73 k-points) on 16 vCPUs (Intel Xeon).", "Together these used 3.8 vCPU-hours."]}}